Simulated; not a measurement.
{"formula": "Hf2Fe5B4", "space_group": "Fmmm", "property": "orbital make-up of the electronic states", "method": {"name": "r²SCAN, with Löwdin's projections of the states", "program": "our DFT code", "known_error": "In our tests on 61 crystals, our DFT code and VASP agreed within 0.05 eV on a centre and 1 point on a share nine times in ten, but another choice of orbitals often changes a share by 10 to 60% of itself, and typically moves a centre by 0.1 eV, or by 0.3 for an early metal's d and 0.7 for a metal's p."}, "notes": ["Our DFT code projects the states on free atoms' orbitals, made orthogonal by Löwdin's method, and our own script averages over energy, so counts and shares are approximate.", "A shell's centre is the mean energy of the middle 80% of its filled states, over all its element's atoms, and its marks are the means around their 10% and 90% points. Its count includes its share of the bonds, so a formally empty shell has one too.", "Energies are from the Fermi level, and states are counted down to −12 eV, or −17 for Hf 5d and B 2p. A shell may have gaps between its marks, so its centre is a mean and needn't be a level. Weight in a distant band can pull a mark far out, and the centre too.", "Densities of states are of both spins, and are converged to about 5%, except beside narrow peaks and in dips. Those at the Fermi level are averaged over about 0.1 eV, so beside a steep edge they take in its tail.", "The rest of the states lies in shells that aren't named, such as most elements' outer s, or in no orbital, as between the atoms. Most metals' empty p shells aren't projected on, so their neighbours' counts and shares take in part of that weight.", "These states are calculated without spin–orbit coupling, which would split Hf 5d.", "The remaining notes are on the crystal's structure and ground state.", "r²SCAN puts the magnetic metals Cr, Fe and Co too low in energy beside many of their compounds, so one that has been made can seem unstable, most of all where that element is among its competing phases.", "r²SCAN can give a metal moments that are too large, or that the real one lacks, and can choose the wrong order."], "structure": {"cell": {"a": 4.834, "b": 8.711, "c": 11.151}, "sites": [["Hf", "8i", 0, 0, 0.3577], ["Fe", "4a", 0, 0, 0], ["Fe", "8e", 0.25, 0.25, 0], ["Fe", "8f", 0.25, 0.25, 0.25], ["B", "16m", 0, 0.1265, 0.1457]], "relaxed_in": "r²SCAN", "starting_structure": "a calculated one from the Alexandria database"}, "values": {"filled_shells": {"Hf 5d": {"electrons_per_atom": 3.0, "centre_eV": -3.12, "lower_mark_eV": -7.6, "upper_mark_eV": -0.7}, "Fe 3d": {"electrons_per_atom": 6.8, "centre_eV": -2.68, "lower_mark_eV": -5.0, "upper_mark_eV": -0.8}, "B 2p": {"electrons_per_atom": 2.7, "centre_eV": -4.03, "lower_mark_eV": -7.0, "upper_mark_eV": -1.5}}, "states_at_the_fermi_level_per_eV_per_atom": 0.48, "mean_states_per_eV_per_atom_in_ranges_from_the_fermi_level": {"−1.5 to 0 eV": 0.66, "−0.3 to 0 eV": 0.38, "0 to 0.3 eV": 0.51, "0 to 1.5 eV": 0.64}, "shares_at_the_fermi_level_percent": {"Fe 3d": 69, "Hf 5d": 17, "B 2p": 9, "the rest": 5}, "states_at_the_fermi_level_per_eV_per_atom_of_its_element": {"Hf 5d": 0.45, "Fe 3d": 0.73, "B 2p": 0.12}}, "ground_state": {"method": "r²SCAN", "program": "our DFT code", "energy_above_hull_meV_per_atom": 254, "magnetic_order": "ferrimagnetic"}, "notes_on_the_results": {"notes": ["Within 1.5 eV of the Fermi level the density of states, per eV and atom and averaged over about 0.1 eV, is highest (0.94) at −1.30 eV. Within 1.5 eV of the Fermi level it is lowest (0.27) at −0.30 eV."]}, "run_times": {"this_property": ["Our DFT code, r²SCAN single point with density of states (11 atoms, 9×9×9 k-mesh, 17×17×17 k-mesh for the density of states, spin-polarised): 1.7 min on 16 vCPUs (AMD EPYC)."]}}